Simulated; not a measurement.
{"formula": "Cs4Ag2BiSb", "space_group": "Amm2", "property": "electric field gradients and quadrupole couplings", "method": {"name": "r²SCAN+rVV10", "program": "dft", "known_error": "In our tests on 74 crystals, 83 quadrupole couplings of various elements lay typically 10% from the measured ones, and within 25% four times in five, though small ones can be far off."}, "notes": ["The gradients are for atoms at rest. Vzz is the tensor's principal value of largest size. A coupling is the size of eQVzz/h, for the isotope's tabulated quadrupole moment Q (Stone, IAEA, INDC(NDS)-0833, 2021, and for Bi arXiv:2503.19488). A site's number counts its element's sites in the structure's order. The gradients are calculated with harder PAW data than usual, which can change the gradients at elements other than Bi by about a tenth.", "Spin–orbit coupling is left out, which can move the gradients at and beside Bi and Sb. In our tests it moved some heavy elements' by next to nothing, and Bi's in Bi₂Se₃ by over half.", "The remaining notes are on the crystal's structure and ground state.", "The gap in r²SCAN+rVV10 is typically 20 to 30% too narrow, by our tests.", "With spin–orbit coupling a gap in r²SCAN+rVV10 is usually too narrow, so it needn't be nearer the real one than the gap without."], "caution": "Some of these results are doubtful; see the notes after them.", "values": {"sites": {"Cs1": {"Vzz_1e21_V_per_m2": -4.32, "asymmetry": 0.52, "isotope": "133Cs", "quadrupole_coupling_size_MHz": 0.358, "highest_NQR_line_MHz": 0.075}, "Cs2": {"Vzz_1e21_V_per_m2": -5.33, "asymmetry": 0.07, "isotope": "133Cs", "quadrupole_coupling_size_MHz": 0.442, "highest_NQR_line_MHz": 0.095}, "Ag": {"Vzz_1e21_V_per_m2": -19.7, "asymmetry": 0.03}, "Bi": {"Vzz_1e21_V_per_m2": -25.3, "asymmetry": 0.57, "Vzz_axis": "along b", "isotope": "209Bi", "quadrupole_coupling_size_MHz": 258, "highest_NQR_line_MHz": 41.9}, "Sb": {"Vzz_1e21_V_per_m2": -10.9, "asymmetry": 0.89, "isotope": "121Sb", "quadrupole_coupling_size_MHz": 143, "highest_NQR_line_MHz": 38.6}}}, "structure": {"cell": {"a": 6.797, "b": 11.607, "c": 8.452}, "sites": [["Cs", "4d", 0, 0.1669, 0], ["Cs", "4e", 0.5, 0.1709, 0.3153], ["Ag", "4c", 0.2621, 0, 0.663], ["Bi", "2a", 0, 0, 0.4128], ["Sb", "2b", 0.5, 0, 0.9169]], "relaxed_in": "r²SCAN+rVV10", "starting_structure": "a calculated one from the Open Quantum Materials Database"}, "ground_state": {"method": "r²SCAN+rVV10", "program": "dft", "energy_above_hull_meV_per_atom": 0, "magnetic_order": "none"}, "notes_on_the_results": {"notes": ["By Löwdin's projections, Bi's p orbital along the axis of Vzz holds 1.38 electrons, and the two across it 1.28 each on average. These counts move charge from anions to cations, so they compare only between sites with like neighbours, and to about 0.03 electron. In our tests an imbalance of under 0.2 electron followed the gradient poorly.", "Where the asymmetry is near 1, Vzz's sign and axis say little."]}, "run_times": {"this_property": ["r²SCAN+rVV10 single point with electric field gradients (8 atoms, 144 k-points, 800 eV cutoff): 4.1 min on 4 vCPUs (Intel Xeon).", "r²SCAN+rVV10 single point (8 atoms, 144 k-points): 63 s on 4 vCPUs (Intel Xeon).", "Together these used 21 vCPU-minutes."]}}